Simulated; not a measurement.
{"formula": "Ba2Ca2Bi2Se", "space_group": "I4/mmm", "property": "Seebeck coefficient against doping and temperature", "of": {"carriers": "electrons"}, "method": {"name": "Boltzmann equation at a constant relaxation time, on r²SCAN's bands with spin–orbit coupling and without rVV10", "program": "The DFT code and BoltzTraP2 26.3.1", "known_error": "In our tests on 18 doped crystals with gaps under 1 eV in r²SCAN, it missed 76 measured coefficients by 24 μV/K in the median, and nine in ten by under 100. Our checks add no k-points between the lines that a note describes, so a value can occasionally be off by several times what they show, above all where many bands cross near an edge, as in a supercell."}, "notes": ["Each mass is that of one parabolic band with as many electrons and the same conductivity or Seebeck coefficient. Those are of the electrons alone, and count the undoped crystal's own among them.", "The values without an axis are for grains of all orientations side by side.", "While one sign of carrier conducts, the coefficient depends on how the relaxation time changes with energy, and not on its length. The second set of values has scattering in proportion to the density of states, which in doped crystals missed measurements by more, nearly always falling short, and sometimes had the wrong sign.", "Doping only moves the Fermi level in the static crystal's bands, which is crude at 10²¹ per cm³. Phonon drag and polarons are left out, and whether the crystal can be so doped or so heated isn't calculated.", "The remaining notes are on the crystal's structure and ground state.", "The ground state's two gaps alone don't show whether spin–orbit coupling has inverted the bands.", "Without spin–orbit coupling, the gap in r²SCAN+rVV10 of a compound of Pb, Bi or Po can be far wider than the real one, as it is in PbTe and Bi₂Te₃.", "With spin–orbit coupling a gap in r²SCAN+rVV10 is usually too narrow, unless the bands are inverted, so it needn't be nearer the real one than the gap without."], "caution": "Some of these results are doubtful; see the notes after them.", "values": {"net_doping_per_cm3": [1e+18, 1e+19, 1e+20, 1e+21], "seebeck_coefficient_microvolt_per_K": {"300 K": [-332, -155, -54, null], "600 K": [-169, -243, -105, null], "900 K": [-13, -175, -151, -82]}, "seebeck_coefficient_with_scattering_by_density_of_states_microvolt_per_K": {"300 K": [-271, -97, -3, null], "600 K": [-223, -170, -34, null], "900 K": [-101, -159, -68, 24]}, "seebeck_coefficient_by_axis_microvolt_per_K": {"a": {"300 K": [-331, -155, -56, null], "600 K": [-187, -245, -108, null], "900 K": [-38, -189, -152, -70]}, "c": {"300 K": [-339, -160, -15, null], "600 K": [null, -212, -47, null], "900 K": [216, 14, -129, -214]}}, "conductivity_over_relaxation_time_1e18_per_ohm_m_s": {"300 K": [0.12, 1.1, 7.0, null], "600 K": [0.18, 0.88, 6.4, null], "900 K": [0.77, 1.0, 5.6, 29]}, "conductivity_over_relaxation_time_by_axis_1e18_per_ohm_m_s": {"a": {"300 K": [0.17, 1.5, 9.9, null], "600 K": [0.25, 1.2, 9.1, null], "900 K": [1.0, 1.4, 8.1, 39]}, "c": {"300 K": [0.021, 0.2, 1.1, null], "600 K": [0.042, 0.15, 0.85, null], "900 K": [0.23, 0.21, 0.71, 7.2]}}, "undoped_seebeck_coefficient_microvolt_per_K": {"300 K": 52, "600 K": 22, "900 K": 14}, "undoped_seebeck_coefficient_with_scattering_by_density_of_states_microvolt_per_K": {"300 K": -174, "600 K": -129, "900 K": -86}, "undoped_seebeck_coefficient_by_axis_microvolt_per_K": {"a": {"300 K": 34, "600 K": -4, "900 K": -12}, "c": {"300 K": null, "600 K": 252, "900 K": 235}}, "undoped_conductivity_over_relaxation_time_1e18_per_ohm_m_s": {"300 K": 0.0024, "600 K": 0.16, "900 K": 0.77}, "undoped_conductivity_over_relaxation_time_by_axis_1e18_per_ohm_m_s": {"a": {"300 K": 0.0033, "600 K": 0.21, "900 K": 1.0}, "c": {"300 K": 0.00055, "600 K": 0.046, "900 K": 0.24}}, "undoped_carriers_of_each_sign_per_cm3": {"300 K": 9700000000000000.0, "600 K": 8.8e+17, "900 K": 5.6e+18}, "fermi_level_above_the_conduction_band_bottom_eV": {"300 K": [-0.03, 0.04, 0.19, null], "600 K": [-0.11, -0.01, 0.17, null], "900 K": [-0.13, -0.07, 0.14, 0.49]}, "conductivity_mass_in_electron_masses": {"300 K": [0.24, 0.26, 0.4, null], "600 K": [0.31, 0.33, 0.44, null], "900 K": [0.4, 0.41, 0.5, 0.99]}, "seebeck_mass_in_electron_masses": {"300 K": [0.28, 0.3, 0.39, null], "600 K": [0.33, 0.34, 0.41, null], "900 K": [0.39, 0.39, 0.45, 0.96]}, "highest_power_factor_over_relaxation_time_1e10_W_per_m_K2_s": {"300 K": 2.6, "600 K": 7.6, "900 K": 19}, "doping_at_that_power_factor_per_cm3": {"300 K": 1e+19, "600 K": 8e+20, "900 K": 1e+21}, "seebeck_coefficient_at_that_power_factor_microvolt_per_K": {"300 K": -136, "600 K": -53, "900 K": -82}, "with_a_coefficient_of_at_least_100_microvolt_per_K": {"highest_power_factor_over_relaxation_time_1e10_W_per_m_K2_s": {"600 K": 7.2, "900 K": 13}, "doping_at_that_power_factor_per_cm3": {"600 K": 6e+19, "900 K": 3e+20}, "seebeck_coefficient_at_that_power_factor_microvolt_per_K": {"600 K": -132, "900 K": -101}}, "gap_of_these_bands_eV": 0.33}, "structure": {"cell": {"a": 5.377, "c": 18.264}, "sites": [["Ba", "4e", 0, 0, 0.1759], ["Ca", "4c", 0, 0.5, 0], ["Bi", "4e", 0, 0, 0.3734], ["Se", "2a", 0, 0, 0]], "relaxed_in": "r²SCAN+rVV10", "starting_structure": "a calculated one from the Alexandria database"}, "ground_state": {"method": "r²SCAN+rVV10", "program": "dft", "energy_above_hull_meV_per_atom": 34, "magnetic_order": "none"}, "notes_on_the_results": {"notes": ["The undoped crystal's own electrons and holes change the coefficient by 10 μV/K or more up to 10¹⁸ per cm³ at 600 K and up to 10¹⁹ at 900 K, and the second set's often at heavier doping and lower temperature too. Those values hang on the gap, and on giving electrons and holes the same relaxation time. r²SCAN usually makes a gap too narrow. HSE06 gives these bands a gap of 0.45 eV.", "The bands have a gap of 0.33 eV, against a gap of 0.77 eV without spin–orbit coupling.", "Within 0.3 eV of their bottom, the conduction bands have minima at the zone-boundary point k = (0, 0, 1) (one valley). Here k is in the reciprocal axes of the conventional cell. Valleys with a barrier of under 15 meV between them count as one. Where two bands cross, the interpolation can make the crossing look like a valley.", "The sums count the calculated bands' states within 1.2 eV of the band edges, with BoltzTraP2's limit on the Fermi function's argument (fd._FD_XMAX) set to 60. For the second set, our script finds the mean squared velocity at each energy in bins of 0.005 meV, on up to eight randomly shifted k-meshes.", "BoltzTraP2 interpolated the bands from 232 k-points that symmetry leaves distinct, and misses further points near the edges by about 1 meV. The crystal's lattice planes lie up to 9.1 Å apart, so each k-point near a band edge was put on a line of 12 across the zone, at right angles to those planes. As a check, the sums were repeated with lines of half as many, and with a Fourier series that is smoother from one line to the next, each time with other random shifts. That changes the given tables of Seebeck coefficients and conductivities by 5% or less, with a coefficient's size taken as at least 86 μV/K and at most 500. Any that it changes by over 5%, or doesn't give, is null, as is an axis's coefficient wherever its conductivity is. So is any mass or power factor that rests on one, or itself changes by over 10%, or whose best doping isn't settled.", "The undoped values hang on the gap, and the coefficient above all on the assumption that electrons and holes have the same relaxation time. At 300, 600 and 900 K the two sets disagree even in its sign, so the bands alone don't settle it. At 300 K they hold only for a perfect crystal, since a real one's defects can outnumber so few carriers.", "A Seebeck coefficient is also null where the Fermi level would lie over 0.5 eV beyond the gap, which wasn't calculated.", "The highest power factor is sought among the dopings of 10¹⁷ to 10²¹ per cm³ that give the coefficient the carriers' own sign, and leave the Fermi level within 0.5 eV of the gap. At 600 and 900 K it is still rising at one of those limits. At 600 and 900 K its coefficient is under 100 μV/K in size, so the carriers' own conduction of heat would leave a poor thermoelectric."]}, "run_times": {"this_property": ["r²SCAN single point, 2 runs (7 atoms): 9 s (36 k-points) and 11 s (147 k-points) on 4 vCPUs (AMD EPYC).", "r²SCAN single point with band energies, 2 runs (7 atoms, 100 k-points): 9 s (bands at 10 k-points) and 15 s (bands at 59 k-points) on 4 vCPUs (AMD EPYC).", "r²SCAN+SOC single point with band energies, 4 runs (7 atoms, 64 k-points): from 15 s (bands at 20 k-points) to 25 s (bands at 43 k-points) on 16 vCPUs (Intel Xeon), summing to 78 s.", "r²SCAN+SOC single point with band energies (7 atoms, 64 k-points, bands at 125 k-points): 3.7 min on 4 vCPUs (Intel Xeon).", "BoltzTraP2, band interpolation and Boltzmann transport, 3 runs (7 atoms, 9 bands): from 9 s (232 irreducible k-points) to 13 s (184 irreducible k-points) on 4 vCPUs (AMD EPYC), summing to 35 s.", "BoltzTraP2, band interpolation and search for valleys (7 atoms, 9 bands, 113 irreducible k-points): 5 s on 4 vCPUs (AMD EPYC).", "Together these used 41 vCPU-minutes."]}}